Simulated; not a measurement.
{"formula": "VRu2Ir", "space_group": "P1", "property": "Bader charges", "method": {"name": "r²SCAN, with Bader's analysis of the density", "program": "our DFT code", "known_error": "In our tests on over 100 crystals, our DFT code's and VASP's mean charges of an element differed by 0.01 e in the median, and by about 0.3 e at most, in perchlorates, where our DFT code's match a calculation with all the electrons."}, "notes": ["Sites are numbered by element in the order of the structure's list, and are given only where an element's atoms differ by 0.05 e or more.", "A Bader charge is not an oxidation state: in a salt it's usually smaller, and in an alloy it also counts how the atoms share the space.", "Our own script averages the atoms' charges, and gives any maximum of the density on a bond between two like atoms of a non-metal or metalloid to those atoms.", "Electrons between the atoms, as in an electride, count as an atom's unless the density has a maximum there.", "The values leave out spin–orbit coupling."], "values": {"mean_charges_e": {"V": 1.22, "Ru": -0.26, "Ir": -0.7}, "charges_of_unlike_sites_e": {"Ru1": -0.31, "Ru2": -0.26, "Ru3": -0.3, "Ru4": -0.17, "Ir1": -0.63, "Ir2": -0.77}, "mean_basin_volumes_Å3": {"V": 9.0, "Ru": 14.5, "Ir": 16.3}}, "structure": {"cell": {"a": 5.068, "b": 5.083, "c": 5.385, "alpha": 106, "beta": 105.36, "gamma": 115.17}, "sites": [["V", "1a", 0, 0, 0], ["V", "1a", 0.4426, 0.9154, 0.3565], ["Ru", "1a", 0.0077, 0.9926, 0.4957], ["Ru", "1a", 0.4317, 0.922, 0.8523], ["Ru", "1a", 0.5052, 0.49, 0.4951], ["Ru", "1a", 0.9278, 0.4142, 0.3383], ["Ir", "1a", 0.5104, 0.5002, 0.0086], ["Ir", "1a", 0.9324, 0.4233, 0.8493]], "relaxed_in": "r²SCAN", "starting_structure": "a calculated one from the Open Quantum Materials Database"}, "ground_state": {"method": "r²SCAN", "program": "our DFT code", "energy_above_hull_meV_per_atom": 6, "magnetic_order": "none"}, "run_times": {"this_property": ["Our DFT code, r²SCAN single point with Bader charges (8 atoms, 810 k-points): 42 s on 16 vCPUs (AMD EPYC)."]}}